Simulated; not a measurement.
{"formula": "CaCd2F6", "space_group": "P4_2/mnm", "property": "Bader charges", "method": {"name": "r²SCAN, with Bader's analysis of the density", "program": "our DFT code", "known_error": "In our tests on over 100 crystals, our DFT code's and VASP's mean charges of an element differed by 0.01 e in the median, and by about 0.3 e at most, in perchlorates, where our DFT code's match a calculation with all the electrons."}, "notes": ["A Bader charge is not an oxidation state: in a salt it's usually smaller, and in an alloy it also counts how the atoms share the space.", "Our own script averages the atoms' charges, and gives any maximum of the density on a bond between two like atoms of a non-metal or metalloid to those atoms.", "The remaining notes are on the crystal's structure and ground state.", "The gap of a halide in r²SCAN is typically 25 to 35% too narrow, by our tests."], "structure": {"cell": {"a": 5.125, "c": 10.593}, "sites": [["Ca", "2a", 0, 0, 0], ["Cd", "4e", 0, 0, 0.3332], ["F", "4f", 0.3086, 0.3086, 0], ["F", "8j", 0.3058, 0.3058, 0.3324]], "relaxed_in": "r²SCAN", "starting_structure": "a calculated one from the Alexandria database"}, "values": {"mean_charges_e": {"Ca": 1.69, "Cd": 1.52, "F": -0.79}, "mean_basin_volumes_Å3": {"Ca": 11.9, "Cd": 14.7, "F": 16.3}}, "ground_state": {"method": "r²SCAN", "program": "our DFT code", "energy_above_hull_meV_per_atom": 60, "magnetic_order": "none"}, "run_times": {"this_property": ["Our DFT code, r²SCAN single point with Bader charges (18 atoms, 150 k-points): 26 s on 4 vCPUs (Intel Xeon)."]}}